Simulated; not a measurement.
{"formula": "Ba3CaGe2", "space_group": "Ibam", "property": "effective masses", "method": {"name": "r²SCAN without spin–orbit coupling or phonons, as the bare bands' conductivity masses, averaged over each edge's carriers at 300 K", "program": "The DFT code and BoltzTraP2 26.3.1"}, "notes": ["A carrier's mass is the harmonic mean over directions.", "The distance to the next band is the least at one k-point, among the states within 0.1 eV of the edge."], "caution": "Some of these results are doubtful; see the notes after them.", "structure": {"cell": {"a": 7.748, "b": 16.053, "c": 7.319}, "sites": [["Ba", "4a", 0, 0, 0.25], ["Ba", "8j", 0.2017, 0.3126, 0], ["Ca", "4b", 0.5, 0, 0.25], ["Ge", "8j", 0.2223, 0.6128, 0]], "relaxed_in": "r²SCAN", "starting_structure": "a calculated one from the Alexandria database"}, "values": {"electron_mass_mₑ": 0.21, "electron_masses_by_direction_mₑ": {"along a": 0.15, "along c": 0.15, "along b": 1.1}, "electron_density_of_states_mass_mₑ": 0.25, "effective_density_of_conduction_states_at_300_K_per_cm3": 3.2e+18, "conduction_bottom_at": "Γ", "distance_to_the_next_conduction_band_eV": 0.41, "hole_mass_mₑ": 0.47, "hole_masses_by_direction_mₑ": {"along c": 0.33, "along a": 0.38, "along b": 1.4}, "hole_density_of_states_mass_mₑ": 0.52, "effective_density_of_valence_states_at_300_K_per_cm3": 9.3e+18, "valence_top_at": "Γ", "distance_to_the_next_valence_band_eV": 0.05}, "ground_state": {"method": "r²SCAN", "program": "dft", "energy_above_hull_meV_per_atom": 43, "magnetic_order": "none"}, "notes_on_the_results": {"notes": ["The gap of these bands, 0.17 eV, is well under HSE06's with spin–orbit coupling, 0.32, so a light band's mass is probably too light.", "The remaining notes are on the crystal's structure and ground state.", "In r²SCAN, a gap as narrow as this crystal's is often half the real one, or less."], "on_the_method": {"known_error": "These bands' gap is far from HSE06's, which our tests don't cover, and a light band's mass can then be off by a factor of two or more."}}, "run_times": {"this_property": ["r²SCAN single point with band energies (12 atoms, 48 k-points, bands at 30 k-points): 26 s on 4 vCPUs (AMD EPYC).", "r²SCAN single point with band energies, 5 runs (12 atoms, 48 k-points): from 17 s (bands at 92 k-points) to 29 s (bands at 320 k-points) on 16 vCPUs (AMD EPYC), summing to 1.9 min.", "BoltzTraP2, band interpolation and Boltzmann transport (12 atoms, 5 bands, 460 irreducible k-points): 8 s on 4 vCPUs (Intel Xeon).", "Together these used 33 vCPU-minutes."]}}